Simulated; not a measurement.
{"formula": "Fr2RaAm2O7", "space_group": "I4/mmm", "property": "altermagnetism and spin splitting", "method": {"name": "r²SCAN", "program": "dft", "known_error": "Its classing of a given order agreed with a second analysis for all 137 antiferromagnets in our tests, so it is as sure as the calculated order and structure."}, "notes": ["The values leave out spin–orbit coupling.", "The remaining notes are on the crystal's structure and ground state.", "Nearly all the compounds of Am, Fr and Ra from which the hull is built are copies of like elements' compounds, so a missing competing phase is likelier than usual.", "A partly filled 5f shell has several states in r²SCAN, and a calculation can end in one that is up to 0.1 eV per atom above the lowest, with another gap and another ranking of the magnetic orders. In our tests against measurement, r²SCAN bound trivalent americium too weakly, by about 0.8 eV for each Am atom, and tetravalent by 0.4. So it can make americium divalent where it really isn't.", "The moments on americium are the spins alone, without the orbital moment. In trivalent americium, the usual kind, the orbital moment cancels the spin, so americium may really have no moment.", "r²SCAN puts the filled 5f levels of americium too high and the empty ones too low, so the real gap may be much wider than r²SCAN's, as it was by 1.5 to 2 eV in our tests of three dioxides.", "With spin–orbit coupling a gap in r²SCAN is usually too narrow, so it needn't be nearer the real one than the gap without.", "r²SCAN can choose the wrong magnetic order, or give one to a crystal that really has none."], "caution": "The crystal's structure or ground state is in some doubt; see the notes after the results.", "values": {"is_altermagnet": false, "largest_spin_moment_within_a_sphere_μB": 3.81}, "structure": {"cell": {"a": 4.387, "c": 24.188}, "sites": [["Fr", "4e", 0, 0, 0.1907], ["Ra", "2a", 0, 0, 0], ["Am", "4e", 0, 0, 0.4106], ["O", "2b", 0, 0, 0.5], ["O", "4e", 0, 0, 0.3297], ["O", "8g", 0, 0.5, 0.0839]], "relaxed_in": "r²SCAN", "starting_structure": "a guess, made by putting other elements into another crystal's structure, with its cell estimated from like compounds, by learned potentials and a fit to DFT's volumes"}, "ground_state": {"method": "r²SCAN", "program": "dft", "energy_above_hull_meV_per_atom": 0, "magnetic_order": "antiferromagnetic"}, "notes_on_the_results": {"notes": ["In the calculated order, spins are opposed in all of the Am–Am pairs at 4.33 Å and in all at 4.39 Å. The real crystal's pattern can be another.", "It isn't an altermagnet, since a translation takes one spin's atoms to the other's, which makes the two spins' bands the same at every k-point. None of the orders that were searched is one.", "The remaining notes are on the crystal's structure and ground state.", "The ground state's band edges weren't searched for again with spin–orbit coupling, so its gap with that may be too wide."]}}